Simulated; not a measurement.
{"formula": "CuGaTeSe", "space_group": "Cc", "property": "vacancy", "of": {"defect": "Cu vacancy", "charge": 0}, "method": {"name": "r²SCAN+rVV10 supercell, relaxed in a fixed cell", "program": "dft", "known_error": "In 25 pure metals the vacancy's energy was 0.3 eV from the measured one on average and up to 1.1 eV off, and five vacancies other than O's in compounds with a gap were 0.2 to 1.1 eV too low; no alloy or metallic compound was checked, and of magnetic compounds only two oxides, whose O vacancies were 0.3 and 0.9 eV too high."}, "notes": ["It is in a supercell of 64 atoms that repeats every 11.6 Å.", "In the compound the chemical potential of Cu is at most its element's, and wherever it is lower, the vacancy costs less by as much.", "This functional tends to spread holes that may really be localised, with a distortion and a deep level, and no starting structure was made to localise a single one.", "Only the neutral defect was calculated, though in a crystal with a gap a charged one may cost less.", "The values leave out spin–orbit coupling.", "The remaining notes are on the crystal's structure and ground state.", "r²SCAN+rVV10 puts Cu's and Ag's filled d levels too high, so such a compound's gap is typically 0.6 to 1.1 eV too narrow, and can close."], "caution": "Some of these results are doubtful; see the notes after them.", "structure": {"cell": {"a": 8.189, "b": 8.187, "c": 7.026, "beta": 125.01}, "sites": [["Cu", "4a", 0, 0.138, 0], ["Ga", "4a", 0.0242, 0.3854, 0.4995], ["Te", "4a", 0.1337, 0.1195, 0.7503], ["Se", "4a", 0.1417, 0.3725, 0.2492]], "relaxed_in": "r²SCAN+rVV10", "starting_structure": "a calculated one from the Open Quantum Materials Database"}, "values": {"formation_energy_with_its_atom_put_in_its_element_eV": 0.12, "the_same_with_no_atom_moved_eV": 0.33, "element_as": "fcc Cu (space group Fm-3m)", "change_of_net_moment_muB": null}, "ground_state": {"method": "r²SCAN+rVV10", "program": "dft", "energy_above_hull_meV_per_atom": 14, "magnetic_order": "none"}, "notes_on_the_results": {"notes": ["Relaxing moves the nearest atoms: 2 Se by 0.07 Å inwards; 2 Te by 0.15 Å inwards.", "It has no moment in this cell, where both spins share an odd number of electrons equally, though a lone vacancy would have at least one unpaired. The crystal's gap in r²SCAN+rVV10 is 0.67 eV, and the vacancy leaves 1.0 holes in the valence band or near it. Electrons or holes crowd the band of so small a cell, and an estimate of that, 0.15 eV, has been taken off the energy. Even so, the vacancy's energy can lie 0.5 eV from a lone one's.", "A learned potential (PET-OMat) gave DFT its first guess, and found no other low minimum by pushing the atoms around this vacancy."]}, "run_times": {"this_property": ["The learned potential PET-OMat, relaxations of a supercell with a vacancy (63 atoms, 1 defect position): 55 s on 16 vCPUs (AMD EPYC).", "r²SCAN+rVV10 relaxation in a fixed cell, 2 runs (9 k-points, 4 steps): 53 s (64 atoms) and 66 s (63 atoms) on 16 vCPUs (Intel Xeon).", "r²SCAN+rVV10 single point, 4 runs (63 atoms): from 90 s (9 k-points) to 3.1 min (32 k-points) on 16 vCPUs (Intel Xeon), summing to 8.8 min.", "r²SCAN+rVV10 single point (8 atoms, 72 k-points): 13 s on 4 vCPUs (Intel Xeon).", "Together these used 3.1 vCPU-hours.", "Its runs, timed or not, include those on the perfect crystal, but not any shared ones behind its element's energy."]}}